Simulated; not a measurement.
{"formula": "CsPbSeF", "space_group": "R-3m", "property": "refractive index and optical absorption", "method": {"name": "r²SCAN with spin–orbit coupling, by independent particles, with the shift that would give HSE06's gap without the coupling, and without excitons, local fields or phonons", "program": "dft", "known_error": "In our tests it missed 15 measured gaps of compounds of Tl, Pb or Bi by 0.4 eV on average, mostly too low, and eight refractive indices were 4% too high."}, "notes": ["Each transition is smeared by 0.1 eV, which limits how well an onset is placed.", "In our tests on five halides of Tl or Pb, HSE06's gap with the coupling was 0.4 to 1.0 eV narrower than the measured one.", "The remaining notes are on the crystal's structure and ground state.", "Without spin–orbit coupling, the gap in r²SCAN+rVV10 of a compound of Pb, Bi or Po can be far wider than the real one, as it is in PbTe and Bi₂Te₃.", "With spin–orbit coupling a gap in r²SCAN+rVV10 is usually too narrow, so it needn't be nearer the real one than the gap without."], "values": {"refractive_index_at_long_wavelengths": 2.48, "electronic_permittivity": 6.16, "refractive_index_at_589_nm": 2.62, "refractive_index_at_589_nm_by_polarisation": {"across c": 2.77, "along c": 2.34}, "birefringence_at_long_wavelengths": 0.463, "birefringence_at_589_nm": 0.429, "abbe_number": null, "onset_of_direct_absorption_at_1_per_μm_eV": 1.8, "onset_above_band_gap_eV": 0.2, "onset_of_direct_absorption_at_10_per_μm_eV": 1.82, "direct_absorption_at_589_nm_per_μm": 13, "efficiency_of_an_ideal_solar_cell_0.5_μm_thick_by_direct_absorption_percent": 23.4}, "structure": {"cell": {"a": 5.142, "c": 32.846}, "sites": [["Cs", "6c", 0, 0, 0.124], ["Pb", "6c", 0, 0, 0.2892], ["Se", "6c", 0, 0, 0.3829], ["F", "6c", 0, 0, 0.2128]], "relaxed_in": "r²SCAN+rVV10", "starting_structure": "a calculated one from the Alexandria database"}, "ground_state": {"method": "r²SCAN+rVV10", "program": "dft", "energy_above_hull_meV_per_atom": 90, "magnetic_order": "none"}, "notes_on_the_results": {"notes": ["Every transition is moved up by 0.28 eV, which without the coupling would make the least direct gap 2.57 eV, as in HSE06. The coupling narrows r²SCAN's least direct gap by 0.77 eV, to 1.53 eV, which the shift makes 1.80 eV. It narrows r²SCAN's band gap by 0.60 eV, and the same change turns the 2.20 eV in HSE06 into 1.61 eV.", "Some polarisation reaches 1 per μm at 1.80 eV, and at 2.03 eV all of them do, a spread of 0.22 eV. By axis, it is first reached at 1.80 eV across c and 2.03 eV along c.", "Up to 9 eV, the mean ε₂, smoothed by 0.1 eV, has 5 peaks, of which the lowest in energy and the most prominent are 3.7 at 2.0 eV, 8.4 at 4.0 eV, 7.3 at 4.6 eV and 5.6 at 5.6 eV.", "Light of 589 nm lies above the direct gap, so the index there is the real part of a complex one, which we haven't tested and which can change fast with the wavelength. The mean index doesn't rise from 656 nm to 486, where it is 2.97 and 2.63, so it has no Abbe number.", "Sunlight (AM1.5G) offers 25.3 mA/cm² above the band gap of 1.61 eV, of which a film 500 nm thick on a mirror, with no reflection at its front, absorbs 19.5 by direct transitions. With only the radiative loss of a perfect absorber with that gap, a film's efficiency would be 23.4%.", "Without the coupling, by the same functional and shift, absorption would reach 1 per μm at 2.57 eV, which is 0.37 eV above its band gap of 2.20 eV; the spread between polarisations would be 0.49 eV; the index at 589 nm would be 2.70; a film's efficiency would be 9.3%."]}, "run_times": {"this_property": ["r²SCAN single point, 2 runs (8 atoms): 9 s (49 k-points) and 11 s (200 k-points) on 4 vCPUs (Intel Xeon).", "r²SCAN single point with band energies, 2 runs (8 atoms, 49 k-points): 25 s (bands at 37 k-points) and 32 s (bands at 45 k-points) on 4 vCPUs (Intel Xeon).", "HSE06 single point with band energies (8 atoms, 49 k-points, bands at 5 k-points): 41 s on 16 vCPUs (Intel Xeon).", "r²SCAN+SOC single point with band energies (8 atoms, 49 k-points, with a search for the band edges over many further k-points): 14 s on 16 vCPUs (Intel Xeon).", "r²SCAN+SOC single point with independent-particle optics (8 atoms, 100 k-points, 6,400-point k-mesh for the optics, 182 bands): 12 min on 16 vCPUs (Intel Xeon).", "r²SCAN single point with independent-particle optics (8 atoms, 100 k-points, 6,400-point k-mesh for the optics, 91 bands): 67 s on 16 vCPUs (Intel Xeon).", "r²SCAN single point with independent-particle optics (8 atoms, 100 k-points, 91 bands, k·p interpolation between the k-points): 36 s on 4 vCPUs (Intel Xeon).", "Together these used 3.8 vCPU-hours."]}}